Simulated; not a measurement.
{"formula": "BaZnSnF6", "space_group": "P3", "property": "electric field gradients and quadrupole couplings", "method": {"name": "r²SCAN", "program": "dft", "known_error": "In our tests on 74 crystals, 83 quadrupole couplings of various elements lay typically 10% from the measured ones, and within 25% four times in five, though small ones can be far off."}, "notes": ["The gradients are for atoms at rest. Vzz is the tensor's principal value of largest size. A coupling is the size of eQVzz/h, for the isotope's tabulated quadrupole moment Q (Stone, IAEA, INDC(NDS)-0833, 2021). A site's number counts its element's sites in the structure's order.", "Spin–orbit coupling is left out, which can move the gradients at and beside Sn. In our tests it moved some heavy elements' by next to nothing, and Bi's in Bi₂Se₃ by over half.", "The remaining notes are on the crystal's structure and ground state.", "The gap of a halide in r²SCAN is typically 25 to 35% too narrow, by our tests."], "values": {"sites": {"Ba": {"Vzz_1e21_V_per_m2": -6.4, "asymmetry": 0.0, "isotope": "137Ba", "quadrupole_coupling_size_MHz": 36.5, "highest_NQR_line_MHz": 18.2}, "Zn": {"Vzz_1e21_V_per_m2": 4.95, "asymmetry": 0.0, "Vzz_axis": "along c", "isotope": "67Zn", "quadrupole_coupling_size_MHz": 14.6, "highest_NQR_line_MHz": 4.38}, "Sn": {"Vzz_1e21_V_per_m2": -15.8, "asymmetry": 0.0}, "F1": {"Vzz_1e21_V_per_m2": 4.9, "asymmetry": 0.43}, "F2": {"Vzz_1e21_V_per_m2": 5.1, "asymmetry": 0.44}}}, "structure": {"cell": {"a": 5.852, "c": 4.541}, "sites": [["Ba", "1a", 0, 0, 0], ["Zn", "1b", "1/3", "2/3", 0.3567], ["Sn", "1c", "2/3", "1/3", 0.4383], ["F", "3d", 0.1032, 0.7852, 0.5371], ["F", "3d", 0.4678, 0.0173, 0.1078]], "relaxed_in": "r²SCAN", "starting_structure": "a calculated one from the Alexandria database"}, "ground_state": {"method": "r²SCAN", "program": "dft", "energy_above_hull_meV_per_atom": 48, "magnetic_order": "none"}, "run_times": {"this_property": ["r²SCAN single point with electric field gradients (9 atoms, 324 k-points): 17 s on 4 vCPUs (AMD EPYC)."]}}